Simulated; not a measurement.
{"property": "capture of carriers at a defect's level", "host": "monoclinic HfO₂", "formula": "HfO2", "space_group": "P2_1/c", "defect": "Na on a site of Hf", "symbol": "Na_Hf", "level": "(-1/-2)", "series": ["Capture at the levels of Na_Hf in monoclinic HfO₂", "Capture at the (-1/-2) level of Na_Hf in monoclinic HfO₂, alone and with a neighbouring defect", "Capture at the (-1/-2) level of defects on a site of Hf in monoclinic HfO₂", "Capture at the (-1/-2) level of Na on a cation's site, in several hosts"], "method": "Every value is calculated by DFT, and not measured, in our plane-wave PAW DFT code. Each is under its method's name: the screened hybrid HSE06; DD-r²SCAN, which is r²SCAN with a share of 1/ε∞ = 0.22 of unscreened exact exchange; the middle-range hybrid HISS; or plain r²SCAN, whose gap is too narrow. The cell has 144 sites, on r²SCAN's lattice, with one mean-value k-point and smooth cutoffs centred on 510 eV (HSE06 and HISS) and 540 eV (DD-r²SCAN and r²SCAN). Each charge's start came from a search of many sites, shapes and spins in r²SCAN and HSE06. HSE06 relaxed those starts. To find two states that a downhill path joins, one charge's structure is then given the other charge and relaxed. Each method relaxed both states at those spins, and followed each along the line through the minima, with closed shells kept unpolarised. Lower electronic states were searched for at both minima's structures, and not at the other points. The points take a looser SCF tolerance than the default, which moved a test's energy by under 0.2 meV. Where the carrier leaves its orbital on the defect, the difference of the two curves is extended as a straight line. Levels have Kumagai and Oba's correction (Phys. Rev. B 89, 195205), and count from that method's own band edges. The ions beyond the cell are added, as a second vibration that a point charge displaces, to the relaxation energies, Huang–Rhys factors, light, barriers and cross-sections. Cross-sections follow Alkauskas, Yan and Van de Walle (Phys. Rev. B 90, 075202), on each method's anharmonic curves. All take HSE06's electron–phonon coupling with the bands within 26 meV of the edge, uncorrected for the cell's charge, and a point charge's Sommerfeld factor at HSE06's harmonic mean mass. That analysis is by our own code. There is no spin–orbit coupling, dispersion term, vibrational entropy or narrowing of the gap by vibrations.", "lab_check": {"result": "This kind missed most of the marks that were set before it was compared with measurements. Only its levels passed. The figures are HSE06's, mostly for Si, Ge and GaN, and no gate oxide or silicon nitride was checked.", "levels": "Passed in HSE06 and DD-r²SCAN, and missed in the other two. 55 of 57 were found, and missed by 0.13 eV on average (10% of the gap), and by up to 0.67. DD-r²SCAN's missed by 0.13, HISS's by 0.18 and r²SCAN's by 0.28. Differences within a host missed by 0.14 eV, which is 90% of their mean size, though those over 0.2 eV had the right sign in 93% of pairs. The only three in oxides (Ga₂O₃ and ZnO) were all about 0.4 eV too shallow (34 to 71% of their depth). HSE06's gaps of GaN and AlN are 8% too narrow, and the other hybrids' 5 to 16% too wide. Oxides' gaps may be further off.", "relaxation_energies": "Missed. 20 were too large by 0.17 eV on average (53% of the measured mean), as an offset and not a factor, and the other hybrids' were larger still. In GaN about 0.07 eV of that comes from how the measured ones are defined. Changes within a host were good to 28%, and those over 0.1 eV had the right sign in 96% of pairs. Ten phonon energies were 37% too low, largely as they leave out the ions beyond the cell.", "light": "Missed. All 16 energies were too low, by 0.45 eV on average (17%; DD-r²SCAN's missed by 12% and HISS's by 11%) and by up to 1.3 in ZnO, though changes over 0.2 eV within a host all had the right sign. Ten widths in GaN were within 11% on average, but their order was unreliable.", "cross_sections": "Missed badly. 30 of 44 got a value. The 16 that release under three times their relaxation energy were off by a median factor of 10, and by up to 10⁵. The other 14 were off by a median factor of about 6,000, and by up to 10¹⁰ or more, nearly all too low, as were all 7 at attractive centres.", "barriers": "Missed. The cross-sections' own had a value for only 11, which missed by 0.02 eV on average, or as much as their size. Of the 16 classical barriers on the curves, 8 were under 0.1 eV, and the rest were 0.12 to 2.3 eV. So a high barrier or a small cross-section here doesn't show that the real capture is slow."}, "known_error": "A random sample, of 69 levels of 25 defects, was repeated in HSE06 in a cell about twice as large, at one k-point. In gaps over 2 eV the levels moved by 0.3% of the gap on average, the relaxation energies by 1.5% of their mean and the barriers by 5% of theirs. In narrower gaps those were 1.3%, 7% and 27%, the last mostly in a few cases. Cross-sections typically moved under twofold, but at worst by over 10⁵ (in Ge). By the later, fuller set of those repeats, about one in nine distances between the minima, and one in seven Huang–Rhys factors, moved by 10% or more. Searching 26 crossings in all coordinates changed their barriers by about 20% of their mean, and lowered 5 by over 0.1 eV. In a small cell, VASP's HSE06 repeated 172 sums of the two relaxation energies to 0.3% of their mean in the wider gaps, and to 0.5% in the narrower. In one more it ended in another electronic state, and was 55% higher. A barrier that rests on an extended curve is rough. Searching 47 defects again, with three times the random moves, found a state that was over 0.1 eV lower at 5 of their 154 stable charges (3%), all in oxides.", "definitions": "Q is the mass-weighted distance along the straight line from the higher charge's minimum (x = 0) to the lower's (x = 1). A charge's relaxation energy is its energy at the other's structure above its own minimum. Its phonon energy is from the cell's curvature along Q about that minimum, and its Huang–Rhys factor counts the phonons in its relaxation. A barrier on the curves is the least classical energy at which the two states meet, with the carrier at its band's edge. Tunnelling or a crossing off the line can make a real activation energy far lower, and a repulsive centre's field adds to it. Marcus's is (released − λ)²/4λ, for the mean relaxation energy λ, where the two are within twofold. A capture is inverted if it releases more than the final charge's relaxation energy. Light's energies are vertical ones, between the level and that band's edge. They're given where they lie in the gap and both charges keep the carrier on the defect, and don't show that it glows. A width is at half height, for a Gaussian. It takes one vibration along the line for all those in the cell, and so is narrower than they would give wherever soft and stiff ones both take part. A cross-section is for direct capture by many phonons alone, into one final structure, and is the coefficient over √(3kT/m), with the density-of-states mass. It leaves out capture through excited or hydrogen-like states, other vibrations, Auger capture and light, so a real one can be far larger. The carrier is taken to be in its band, though many oxides trap holes by themselves. A host's atom between the sites, with an empty site beside it, has sometimes just swung aside by about 1 Å, with its bonds whole. A small v is a vacancy.", "notes_with_values_in_HSE06_unless_they_name_another_method": ["In this host HSE06 traps a hole with no defect, about 0.11 eV from its band's edge. So a defect binds one only by as much as its level is deeper than that.", "Some of these results are doubtful; see the notes after them."], "band_gap_eV": {"HSE06": 5.72, "DD-r²SCAN": 6.58, "HISS": 6.58, "r²SCAN": 4.59}, "level_above_valence_band_eV": {"HSE06": 1.69, "DD-r²SCAN": 1.9, "HISS": 2.16, "r²SCAN": 0.72}, "distance_between_the_minima_u½Å": {"HSE06": 7.09, "DD-r²SCAN": 7.03, "HISS": 6.99, "r²SCAN": 7.09}, "longest_move_of_an_atom_Å": {"HSE06": 1.52, "DD-r²SCAN": 1.51, "HISS": 1.51, "r²SCAN": 1.5}, "part_of_each_relaxation_energy_from_ions_beyond_the_cell_eV": 0.28, "states": [{"charge": -1, "net_spin_μB": 0, "structure_in_HSE06": "One Na lies on a 7-fold site of Hf, with 7 O at 2.20 to 2.53 Å. One O lies between the sites, with 1 O at 1.46 Å, 2 Hf at 2.14 to 2.32 Å and 1 Na at 2.53 Å. A 3-fold site of O is empty, 2.02 Å from the Na and 1.55 Å from the O. Those two atoms are 2.53 Å apart.", "relaxation_is_a_rough_one_from_an_extended_curve_in": "HSE06 and DD-r²SCAN", "relaxation_energy_eV": {"HSE06": 2.58, "DD-r²SCAN": 2.63, "HISS": 3.21, "r²SCAN": 1.22}, "phonon_energy_meV": {"HSE06": 61, "DD-r²SCAN": 62, "HISS": 66, "r²SCAN": 56}, "Huang_Rhys_factor": {"HSE06": 41.0, "DD-r²SCAN": 41.0, "HISS": 48.0, "r²SCAN": 20.0}}, {"charge": -2, "net_spin_μB": 1, "structure_in_HSE06": "One Na lies on a 7-fold site of Hf, with 7 O at 2.20 to 2.44 Å.", "relaxation_is_a_rough_one_from_an_extended_curve_in": "r²SCAN", "relaxation_energy_eV": {"HSE06": 4.54, "DD-r²SCAN": 4.84, "HISS": 4.95, "r²SCAN": 4.49}, "phonon_energy_meV": {"HSE06": 53, "DD-r²SCAN": 52, "HISS": 53, "r²SCAN": 52}, "Huang_Rhys_factor": {"HSE06": 84.0, "DD-r²SCAN": 91.0, "HISS": 92.0, "r²SCAN": 84.0}}], "electron_capture": {"reaction": "Na_Hf(-1) + e⁻ → Na_Hf(-2)", "centre": "repulsive", "energy_released_eV": {"HSE06": 4.03, "DD-r²SCAN": 4.68, "HISS": 4.42, "r²SCAN": 3.86}, "barrier_rests_on_an_extended_curve_in": "HSE06, DD-r²SCAN, HISS and r²SCAN", "barrier_on_the_curves_eV": {"HSE06": 0.06, "DD-r²SCAN": 0.02, "HISS": 0.09, "r²SCAN": 0.04}, "Marcus's_barrier_eV": {"HSE06": 0.02, "DD-r²SCAN": 0.06, "HISS": 0.01}, "doubts_on_the_cross_section": "In HSE06, HISS and r²SCAN the curves cross close to the minimum at which the coupling was taken, where a coupling that is linear in the move vanishes, so the cross-section may be off tenfold or more, mostly by being too small. The coupling was taken at a minimum beyond the stretch over which the curves follow one orbital, so it may be another orbital's.", "direct_multiphonon_cross_section_at_300_K_cm²": {"HSE06": 3.2e-17, "HISS": 2e-17, "r²SCAN": 4.9e-17}, "its_range_among_the_hybrids_in_decades": 0.2, "in_HSE06": {"coupling_eV_per_u½Å": 0.31, "coupling_taken_at": "Na_Hf(-1)", "Sommerfeld_factor_at_300_K": 0.009, "coefficient_at_300_K_cm³_per_s": 3e-10, "cross_section_cm²": {"150 K": 5.9e-18, "450 K": 7.8e-17}, "its_activation_energy_near_300_K_eV": 0.06}}, "hole_capture": {"reaction": "Na_Hf(-2) + h⁺ → Na_Hf(-1)", "centre": "attractive", "energy_released_eV": {"HSE06": 1.69, "DD-r²SCAN": 1.9, "HISS": 2.16, "r²SCAN": 0.72}, "barrier_rests_on_an_extended_curve_in": "HSE06, DD-r²SCAN and r²SCAN", "Marcus's_barrier_eV": {"HSE06": 0.24, "DD-r²SCAN": 0.22, "HISS": 0.23}, "doubts_on_the_cross_section": "The coupling was taken at a minimum beyond the stretch over which the curves follow one orbital, so it may be another orbital's. An attractive centre often captures much faster through its hydrogen-like states.", "direct_multiphonon_cross_section_at_300_K_cm²": {"HSE06": 2.1e-22, "DD-r²SCAN": 9.5e-20, "HISS": "under 1e-24", "r²SCAN": "under 1e-24"}, "in_HSE06": {"coupling_eV_per_u½Å": 0.0099, "coupling_taken_at": "Na_Hf(-1)", "Sommerfeld_factor_at_300_K": 30.0, "coefficient_at_300_K_cm³_per_s": 1.4e-15, "cross_section_cm²": {"150 K": "under 1e-24", "450 K": 1.6e-19}, "its_activation_energy_near_300_K_eV": 0.52}}, "agreement_between_methods": {"the_level_lies": {"in the gap's lower half": "HSE06, DD-r²SCAN, HISS and r²SCAN"}, "the_lower_barrier_on_the_curves_is": {"the electron's": "HSE06, DD-r²SCAN, HISS and r²SCAN"}, "the_electron's_capture_is": {"not inverted": "HSE06, DD-r²SCAN, HISS and r²SCAN"}, "the_hole's_capture_is": {"not inverted": "HSE06, DD-r²SCAN, HISS and r²SCAN"}, "range_of_λ_among_the_hybrids_as_percent_of_its_mean": 14}, "atoms_in_HSE06": {"orbital_that_takes_the_carrier": "By Löwdin's projections at x = 0.5 and one k-point, which can make like atoms differ, it has 47% on O1 (mostly p), 30% on O2 (mostly p) and 6% on O4 (mostly p), and 3% on the half of the atoms that is furthest from the defect.", "bonds_and_near_distances_that_change_most_Å_from_-1_to_-2": ["Hf2–O1 3.651 → 2.109", "O2–O1 1.457 → 2.795", "Hf3–O1 2.320 → 3.593", "O1–O4 2.97 → 2.16", "Na1–O1 2.533 → 2.354", "Hf1–O4 2.145 → 2.303", "Hf2–O4 2.141 → 2.261"], "columns": "atom | place at x = 0, in Å from the defect's middle | move to x = 1, in Å | moments at x = 0 and 1, in μB | Bader charges likewise", "nearest_atoms": ["Na1 | -1.26 0.64 0.29 | -0.02 0.03 0.06 | 0.00 0.01 | 0.88 0.87", "O1 | 0.78 -0.28 -0.91 | 0.08 -0.02 1.52 | 0.00 0.67 | -0.67 -0.91", "O2 | 0.87 -1.24 -2.00 | 0.05 -0.01 -0.01 | 0.00 0.01 | -0.79 -1.36", "Hf1 | 1.75 -2.03 -0.14 | -0.05 0.05 -0.03 | 0.00 0.00 | 2.73 2.76", "O3 | -0.06 2.35 -0.40 | 0.00 -0.02 0.00 | 0.00 0.01 | -1.31 -1.32", "O4 | 2.50 -0.81 1.45 | 0.25 -0.01 0.06 | 0.00 0.25 | -1.43 -1.27", "O5 | -2.00 -0.88 -1.19 | 0.04 0.03 0.01 | 0.00 0.00 | -1.38 -1.39", "O6 | -0.45 1.34 2.31 | -0.05 0.03 0.10 | 0.00 0.01 | -1.33 -1.32", "Hf2 | 1.22 0.41 2.65 | -0.06 -0.04 -0.06 | 0.00 0.00 | 2.72 2.74", "Hf3 | 2.11 0.37 -2.69 | -0.03 -0.09 -0.02 | 0.00 0.00 | 2.77 2.77", "O7 | -2.44 -0.94 1.58 | 0.00 0.00 0.01 | 0.00 0.00 | -1.38 -1.38", "O8 | -2.95 1.91 1.44 | -0.01 0.02 0.01 | 0.00 0.00 | -1.39 -1.39", "O9 | -2.49 1.85 -1.40 | -0.01 0.01 0.00 | 0.00 0.00 | -1.39 -1.39", "O10 | 3.27 -0.80 -1.10 | -0.03 0.02 0.01 | 0.00 0.00 | -1.41 -1.42", "Hf4 | -0.98 -2.33 -2.27 | 0.13 0.06 0.00 | 0.00 0.00 | 2.75 2.77"]}, "curves_in_HSE06": {"columns": "x | Q in u½Å | the cell's energy in eV above its own minimum, of Na_Hf(-1) | of Na_Hf(-2). Brackets mark a point that the curve leaves out, as one charge's electrons are changing their state there or before it, and a dash one that wasn't obtained.", "points": ["-0.29 | -2.04 | 2.616 | –", "-0.22 | -1.56 | 1.423 | –", "-0.15 | -1.08 | 0.626 | –", "-0.09 | -0.63 | 0.199 | (4.563)", "0.00 | 0.00 | 0.000 | (4.253)", "0.10 | 0.71 | 0.191 | 3.326", "0.20 | 1.42 | 0.650 | 2.333", "0.30 | 2.13 | 1.231 | 1.675", "0.40 | 2.84 | 1.807 | 1.280", "0.50 | 3.55 | 2.262 | 1.042", "0.60 | 4.26 | 2.486 | 0.858", "0.70 | 4.97 | 2.500 | 0.640", "0.80 | 5.68 | 2.391 | 0.368", "0.90 | 6.39 | (2.241) | 0.116", "1.00 | 7.09 | (2.152) | 0.000", "1.12 | 7.92 | (2.359) | 0.256", "1.17 | 8.32 | (2.698) | 0.636", "1.24 | 8.80 | – | 1.453", "1.30 | 9.24 | – | 2.662"]}, "host_crystal": {"primitive_cell_Å": ["5.1136 0.0000 -0.0068", "0.0000 5.1816 0.0000", "-0.8647 0.0000 5.2237"], "supercell_matrix": [[-1, 2, -1], [1, 2, 1], [2, -1, -1]], "nearest_image_Å": 12.4, "means_over_directions_in_r²SCAN": {"optical_permittivity": 4.55, "static_permittivity": 17.6, "mean_longitudinal_optical_phonon_meV": 83}, "masses_of_one_band_and_valley_in_HSE06": {"electron": {"density_of_states": 1.6, "harmonic_mean": 1.3}, "hole": {"density_of_states": 3.1, "harmonic_mean": 2.7}}}, "notes_on_the_results": {"notes_with_values_in_HSE06_unless_they_name_another_method": ["At the other charge's structure Na_Hf(-1) has a lower electronic state than the one whose values are given: by 1.33 eV in HISS (net spin 2 μB) and 0.51 eV in r²SCAN (net spin 2 μB).", "Na_Hf(-2) is never the lowest charge (a negative U), by at least 0.15 eV: -1 and -3 are equal at 1.54 eV from the valence band's edge.", "In HSE06, DD-r²SCAN and HISS the carrier changes its orbital on the defect between the minima. The curves keep to one orbital, so barriers beyond that change are less sure.", "In HSE06, DD-r²SCAN, HISS and r²SCAN a curve has a hump between the minima, so the straight line is a poor path, and its barriers, phonon energies and cross-sections may be far off.", "In r²SCAN the relaxation energy of Na_Hf(-1) is from a calculated point that the curves leave out, where the carrier has partly spread. The extended curve passes above it, at 2.24 eV, since the spreading lowers that point and the extension can overshoot, so the hole's barrier is rough."]}, "run_times": ["HSE06 relaxation and search for lower electronic states in our DFT code, 3 runs (144 atoms): 30 to 60 s each on one H200.", "HSE06 in our DFT code: both charges' relaxations, the points of both curves, and the searches for lower electronic states (144 atoms): 362 s on one H200.", "HSE06 relaxation of the perfect supercell, and band edges in the primitive cell, in our DFT code (144 atoms): 19 s on one H200.", "HSE06 electron–phonon couplings with the band edges in our DFT code (144 atoms): 63 s on one H200.", "DD-r²SCAN in our DFT code: both charges' relaxations, the points of both curves, and the searches for lower electronic states (144 atoms): 462 s on one H200.", "DD-r²SCAN relaxation of the perfect supercell, and band edges in the primitive cell, in our DFT code (144 atoms): 17 s on one H200.", "HISS in our DFT code: both charges' relaxations, the points of both curves, and the searches for lower electronic states (144 atoms): 505 s on one H200.", "HISS relaxation of the perfect supercell, and band edges in the primitive cell, in our DFT code (144 atoms): 49 s on one H200.", "r²SCAN in our DFT code: both charges' relaxations, the points of both curves, and the searches for lower electronic states (144 atoms): 1,721 s on 32 vCPUs (AMD EPYC).", "r²SCAN relaxation of the perfect supercell, and band edges in the primitive cell, in our DFT code (144 atoms): 20 s on 32 vCPUs (AMD EPYC)."]}